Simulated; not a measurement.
{"formula": "Rb2VF5", "space_group": "P4/mmm", "property": "Bader charges", "method": {"name": "r²SCAN+U (U = 1 eV on V), with Bader's analysis of the density", "program": "our DFT code", "known_error": "In our tests on over 100 crystals, our DFT code's and VASP's mean charges of an element differed by 0.01 e in the median, and by about 0.3 e at most, in perchlorates, where our DFT code's match a calculation with all the electrons."}, "notes": ["A Bader charge is not an oxidation state: in a salt it's usually smaller, and in an alloy it also counts how the atoms share the space.", "Our own script averages the atoms' charges, and gives any maximum of the density on a bond between two like atoms of a non-metal or metalloid to those atoms.", "The remaining notes are on the crystal's structure and ground state.", "In our tests on five chlorides and bromides, the gap in r²SCAN with a U was up to 1.5 eV too narrow. We have tested no fluoride, whose gap may be several eV too narrow.", "r²SCAN+U can choose the wrong magnetic order, or give one to a crystal that really has none."], "structure": {"cell": {"a": 6.173, "c": 3.994}, "sites": [["Rb", "2e", 0, 0.5, 0.5], ["V", "1a", 0, 0, 0], ["F", "1b", 0, 0, 0.5], ["F", "4j", 0.2189, 0.2189, 0]], "relaxed_in": "r²SCAN+U (U = 1 eV on V)", "starting_structure": "a calculated one, made by putting other elements into a structure from the Materials Project or the Crystallography Open Database and relaxing it with the learned potential PET-OMat"}, "values": {"mean_charges_e": {"Rb": 0.92, "V": 2.09, "F": -0.79}, "mean_basin_volumes_Å3": {"Rb": 25.5, "V": 7.6, "F": 15.7}}, "ground_state": {"method": "r²SCAN+U", "program": "our DFT code", "energy_above_hull_meV_per_atom": 0, "magnetic_order": "antiferromagnetic"}, "notes_on_the_results": {"notes": ["The basins leave out 10% of the cell, where the density is under 0.001 electrons per bohr³."]}, "run_times": {"this_property": ["Our DFT code, r²SCAN+U single point with Bader charges (16 atoms, 5×5×5 k-mesh, spin-polarised): 35 s on 4 vCPUs (Intel Xeon)."]}}